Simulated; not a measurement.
{"stack_from_the_bottom_up": "Cu(111) | 1 atomic plane of Ru(0001) | Cu(111)", "subject": "The electrical resistance and the adhesion of a thin crystalline layer between two conductors, as at the floor of a via in a chip's wiring.", "series": ["Conductors on both sides of 1 atomic plane of Ru(0001) (what changes is the conductor, and with it the match of the lattices)", "Films of Ru(0001) between two crystals of Cu(111) (what changes is the film's thickness)"], "method": {"structure": "Plane-wave PAW r²SCAN in our DFT code, at 0 K, with a smooth cutoff centred on 450 eV and no spin–orbit coupling. The slab has 142 atoms and 73 Å², with vacuum beyond it and a dipole correction. Its crystals share one plane lattice, at which each bulk was relaxed along the normal. Each lead's outer planes keep that bulk's spacing, and the upper ones move as one block. The rest was relaxed with 12 k-points in the plane and 0.2 eV of Gaussian smearing, without spin.", "search": "The learned potentials PET-MAD-XS and PET-MAD proposed forms, in 900 relaxations and short anneals. Those varied each crystal's translation and twin, and the number of each lead's atoms at its face (by whole formula units), which come from or go to its bulk. The first, independent searches ended 0.00 and 0.33 J/m² over PET-MAD's lowest, and others went on from their forms, so a lower one may well exist. r²SCAN relaxed 8 forms, and the lowest that kept both leads' crystals whole is given. The faces, their terminations and orientation, and the repeat were chosen, and not searched. The interfaces were kept sharp, so mixing and reaction weren't tried.", "resistance": "Landauer transmission at zero bias between two semi-infinite perfect crystals, from plane-wave PAW DFT in our DFT code, in r²SCAN, PBEsol and LDA, all on one structure. The junction's potential comes from a slab of 272 atoms, with about 15 Å or more of each crystal, k-points that span 38 Å or more, a Gaussian smearing of 0.1 eV and no search for lower electronic states. Each crystal's potential comes from a bulk run of its own. The plane waves fade out smoothly around 450 eV in r²SCAN, 360 eV in PBEsol and 450 eV in LDA. The conductance per area, G, is averaged over the electrons' energies at 300 K, with the atoms at rest, and is summed over 74 inequivalent k-points in r²SCAN, on a fixed mesh of 12×12. With G₁ and G₂ the perfect crystals' ballistic conductances, the specific resistance is 1/G − (1/G₁ + 1/G₂)/2, a formula that takes the arriving electrons' directions to be randomised. G is both spins' sum, as if they mixed freely in the crystals. 1 fΩ m² is 10⁻¹⁵ Ω m².", "adhesion": "The work of adhesion parts two materials. A bare lead is left with a perfect, pure face, for which any atoms come from or go to its bulk, and a film stays on its other side. The stack has the same layers from both ends, so only its upper side was parted. Each half keeps the stack's plane lattice, and was shaken and relaxed by r²SCAN, with no search for reconstructions. The energies are single points with 24 k-points and 0.15 eV of smearing, extrapolated to none, each with a search for lower electronic states, which tries other magnetic orders in r²SCAN only. PBEsol and RPBE use r²SCAN's structures, scaled evenly to their own mean volume of the two leads."}, "checks_and_errors": {"resistance": "This method missed its lab check. On sharp joins of 27 pairs of elemental metals, the main method differed from the resistances measured in cold, mostly sputtered multilayers by a factor of 1.8 on average, with 16 too high, and several off by over threefold. A magnet counted by a quarter of the sum of its two spins' resistances. Without the 4 pairs that mix most in those samples the mean factor was 1.6. Where two pairs' measurements differ by over 75%, it ordered them rightly 83% of the time. Through a layer of h-BN it was many orders of magnitude under the one measurement, whose transferred sheet may not have been in clean contact. We found no usable measurement for a conducting liner, a residue or a compound's join. As a second code, SIESTA with TBtrans repeated 88 of our smaller junctions in PBEsol, on the same structures and by the same formula. Of those, 53 had a liner or residue, and 81 were drawn at random. It gave no result on 2 more. It hadn't finished 2 more. Our DFT code's whole resistance differed from SIESTA's by a median 1.9%, and by at most 17%.", "adhesion": "Works of adhesion missed our lab check, on 12 similar pairs, nearly all with Cu. Clean cells at 0 K differed from the measurements, most of which were made hot, by 99% of their size on average (10 too high).", "our_tests_of_these_stacks": "In 12 stacks, longer leads with refined k-points moved the resistance by under 4%, but by 9% through graphene. In eight, denser k-points moved the work by under 1%. Relaxing 4 Å more of each lead moved the work by up to 3%, and the resistance by up to 4% in six joins and by 5, 9 and 21% through three crystalline films. In 11 such stacks drawn at random, a search of twice the effort from another seed found a form over 0.01 J/m² lower once, by 0.08 J/m². The match matters more: Mo(001) | TiN(001) | Mo(001) had about three times the resistance and twice the adhesion with Mo[100] along TiN[110], atom for atom, as with their cube axes aligned, at 8:9 cells.", "limits": "The film has no vacancies or grain boundaries, and its atoms are at rest, so it lacks a real film's own resistivity, and its resistance needn't rise with its thickness. A real liner is often amorphous, off its formula or oxidised. A small repeat has no widely spaced misfit dislocations, and fixes the crystals' orientation and strain."}, "layers_in_r²SCAN": {"lower Cu": {"crystal": "fcc", "surface_cells": 13, "principal_strains_in_the_plane_percent": [0.9, 0.9], "strain_along_the_normal_percent": -0.7}, "Ru": {"crystal": "hcp", "surface_cells": 12, "principal_strains_in_the_plane_percent": [-1.8, -1.8], "height_from_its_lowest_atom_to_its_highest_A": 0.01, "mean_and_largest_distance_of_an_atom_from_its_crystal's_site_A": [0.91, 1.22], "least_angle_between_its_closest_rows_and_those_of_the_crystal_below_deg": 16}, "upper Cu": {"crystal": "fcc", "surface_cells": 13, "principal_strains_in_the_plane_percent": [0.9, 0.9], "strain_along_the_normal_percent": -0.7, "least_angle_between_its_closest_rows_and_those_of_the_crystal_below_deg": 16, "orientation": "the lower lead's"}, "atoms_added_to_the_lower_and_the_upper_lead's_perfect_face": [0, 0]}, "resistance": {"by_method": {"r²SCAN": {"specific_resistance_fOhm_m2": 0.436, "conductance_per_fOhm_m2": 0.7489, "perfect_crystal's_ballistic_conductance_per_fOhm_m2": 1.11, "percent_of_channels_reflected": 32.7, "specific_resistance_by_spin_fOhm_m2": {"up": 0.771, "down": 0.982}, "change_in_the_resistance_on_every_other_k_point_percent": -1.4}, "PBEsol": {"specific_resistance_fOhm_m2": 0.447, "conductance_per_fOhm_m2": 0.7423, "perfect_crystal's_ballistic_conductance_per_fOhm_m2": 1.11, "percent_of_channels_reflected": 33.2, "specific_resistance_by_spin_fOhm_m2": {"up": 0.894, "down": 0.894}, "change_in_the_resistance_on_every_other_k_point_percent": -1.5}, "LDA": {"specific_resistance_fOhm_m2": 0.445, "conductance_per_fOhm_m2": 0.7434, "perfect_crystal's_ballistic_conductance_per_fOhm_m2": 1.11, "percent_of_channels_reflected": 33.1, "specific_resistance_by_spin_fOhm_m2": {"up": 0.89, "down": 0.89}, "change_in_the_resistance_on_every_other_k_point_percent": -1.2}}, "range_across_methods_as_percent_of_their_mean": 2.4, "what_it_adds_to_a_via_of_10_by_10_nm_in_r²SCAN_ohm": 4.36, "spin": "r²SCAN's resistance is with spin, and with moments of up to 0.2 μB at or near the film. Without spin the same structure has 0.455 fΩ m² (4% more). PBEsol and LDA lost those moments, which may be an artefact of r²SCAN, so the value without spin is the one to compare across methods.", "r²SCAN_without_spin": {"specific_resistance_fOhm_m2": 0.455, "conductance_per_fOhm_m2": 0.7384, "perfect_crystal's_ballistic_conductance_per_fOhm_m2": 1.11, "percent_of_channels_reflected": 33.6, "change_in_the_resistance_on_every_other_k_point_percent": -1.8}}, "adhesion": {"Ru | upper Cu": {"work_of_adhesion_J_m2": {"r²SCAN": 3.62, "PBEsol": 3.88, "RPBE": 2.86}, "work_functions_of_the_parted_faces_in_r²SCAN_eV": {"lower half": 5.39, "upper half": 4.81}}}, "other_low_forms": [{"upper_lead's_orientation": "turned by 180° about the normal from the given form's", "r²SCAN_energy_over_the_given_form_J_m2": 0.024, "r²SCAN_specific_resistance_fOhm_m2": 0.471}], "bonds_and_charges_in_r²SCAN": {"lower Cu | Ru": {"spacing_of_the_two_first_layers_A": 2.18, "their_ranges_of_heights_A": [0.04, 0.01], "pairs_of_the_two_materials": {"Cu-Ru": {"shortest_A": 2.57, "within_3.32_A": {"per_nm2": 49.1, "mean_A": 2.64}}}, "atoms_at_the_interface": {"lower Cu": {"Cu": {"atoms": 13, "mean_bader_charge_e": 0.04, "mean_hirshfeld_moment_muB": 0.01}}, "Ru": {"Ru": {"atoms": 12, "mean_bader_charge_e": -0.09, "mean_hirshfeld_moment_muB": 0.19}}}}, "Ru | upper Cu": {"spacing_of_the_two_first_layers_A": 2.18, "their_ranges_of_heights_A": [0.01, 0.04], "pairs_of_the_two_materials": {"Ru-Cu": {"shortest_A": 2.57, "within_3.32_A": {"per_nm2": 49.1, "mean_A": 2.64}}}, "atoms_at_the_interface": {"Ru": {"Ru": {"atoms": 12, "mean_bader_charge_e": -0.09, "mean_hirshfeld_moment_muB": 0.19}}, "upper Cu": {"Cu": {"atoms": 13, "mean_bader_charge_e": 0.04, "mean_hirshfeld_moment_muB": 0.01}}}}, "the leads' deeper relaxed planes": {"lower Cu": {"Cu": {"atoms": 26, "mean_bader_charge_e": 0.0, "mean_hirshfeld_moment_muB": 0.0}}, "upper Cu": {"Cu": {"atoms": 26, "mean_bader_charge_e": 0.0, "mean_hirshfeld_moment_muB": 0.0}}}, "net_bader_charge_e_per_nm2": {"lower Cu": 0.7, "Ru": -1.4, "upper Cu": 0.7}}, "notes": ["The Ru is partly rebuilt, with its atoms 0.9 Å from its crystal's sites on average, and up to 1.2 Å.", "In PBEsol and LDA: some or all of the moments that the run started with faded.", "The largest moment between the leads is 0.2 μB in r²SCAN, 0.0 μB in PBEsol and 0.0 μB in LDA.", "r²SCAN found moments of up to 0.2 μB in the stack and 0.7 μB in the lower half, counting the slab's far faces. The other methods' single points lost them, so those moments may be an artefact of r²SCAN."], "structure": {"about": "The relaxed slab. Its first 26 atoms and its next 26 are perfect crystal, which the lower and the upper lead continue.", "cell_A": [[9.2, 0.0, 0.0], [-4.6, 7.9674, 0.0], [0.0, 0.0, 35.0]], "atoms_A": [["Cu", 4.954, 4.086, 8.551], ["Cu", 4.246, 6.537, 8.551], ["Cu", 8.138, 1.021, 8.551], ["Cu", -1.769, 3.473, 8.551], ["Cu", -2.477, 5.924, 8.551], ["Cu", 1.415, 0.409, 8.551], ["Cu", 0.708, 2.86, 8.551], ["Cu", 0.0, 5.312, 8.551], ["Cu", -0.708, 7.763, 8.551], ["Cu", 3.185, 2.247, 8.551], ["Cu", 2.477, 4.699, 8.551], ["Cu", 1.769, 7.15, 8.551], ["Cu", 5.662, 1.634, 8.551], ["Cu", 3.892, 5.107, 6.5], ["Cu", 3.185, 7.559, 6.5], ["Cu", 7.077, 2.043, 6.5], ["Cu", 6.369, 4.494, 6.5], ["Cu", -3.538, 6.946, 6.5], ["Cu", 0.354, 1.43, 6.5], ["Cu", -0.354, 3.882, 6.5], ["Cu", -1.062, 6.333, 6.5], ["Cu", 2.831, 0.817, 6.5], ["Cu", 2.123, 3.269, 6.5], ["Cu", 1.415, 5.72, 6.5], ["Cu", 5.308, 0.204, 6.5], ["Cu", 4.6, 2.656, 6.5], ["Cu", 2.816, 0.808, 25.206], ["Cu", 2.108, 3.26, 25.206], ["Cu", 1.4, 5.711, 25.206], ["Cu", 5.293, 0.195, 25.206], ["Cu", 4.585, 2.647, 25.206], ["Cu", 3.877, 5.098, 25.206], ["Cu", 3.169, 7.55, 25.206], ["Cu", 7.062, 2.034, 25.206], ["Cu", 6.354, 4.485, 25.206], ["Cu", -3.554, 6.937, 25.206], ["Cu", 0.339, 1.421, 25.206], ["Cu", -0.369, 3.872, 25.206], ["Cu", -1.077, 6.324, 25.206], ["Cu", -0.723, 7.754, 27.257], ["Cu", 3.169, 2.238, 27.257], ["Cu", 2.462, 4.69, 27.257], ["Cu", 1.754, 7.141, 27.257], ["Cu", 5.646, 1.625, 27.257], ["Cu", 4.939, 4.077, 27.257], ["Cu", 4.231, 6.528, 27.257], ["Cu", 8.123, 1.012, 27.257], ["Cu", -1.784, 3.464, 27.257], ["Cu", -2.492, 5.915, 27.257], ["Cu", 1.4, 0.399, 27.257], ["Cu", 0.693, 2.851, 27.257], ["Cu", -0.015, 5.302, 27.257], ["Cu", 8.138, 1.012, 14.717], ["Cu", -1.801, 3.46, 14.695], ["Cu", -2.481, 5.928, 14.718], ["Cu", 1.409, 0.405, 14.674], ["Cu", 0.687, 2.865, 14.69], ["Cu", -0.01, 5.275, 14.685], ["Cu", -0.698, 7.765, 14.692], ["Cu", 3.172, 2.241, 14.717], ["Cu", 2.5, 4.705, 14.686], ["Cu", 1.739, 7.163, 14.686], ["Cu", 5.661, 1.655, 14.694], ["Cu", 4.969, 4.062, 14.695], ["Cu", 4.24, 6.516, 14.691], ["Cu", 7.074, 2.036, 12.649], ["Cu", 6.367, 4.494, 12.65], ["Cu", -3.54, 6.939, 12.644], ["Cu", 0.345, 1.426, 12.643], ["Cu", -0.362, 3.875, 12.635], ["Cu", -1.065, 6.332, 12.649], ["Cu", 2.828, 0.818, 12.644], ["Cu", 2.116, 3.265, 12.649], ["Cu", 1.411, 5.716, 12.645], ["Cu", 5.303, 0.205, 12.636], ["Cu", 4.593, 2.653, 12.649], ["Cu", 3.892, 5.102, 12.636], ["Cu", 3.182, 7.553, 12.649], ["Cu", 6.012, 3.06, 10.596], ["Cu", 5.305, 5.51, 10.592], ["Cu", -0.003, -0.006, 10.593], ["Cu", -0.712, 2.446, 10.591], ["Cu", -1.42, 4.9, 10.593], ["Cu", -2.126, 7.351, 10.592], ["Cu", 1.765, 1.833, 10.593], ["Cu", 1.058, 4.285, 10.592], ["Cu", 0.35, 6.737, 10.592], ["Cu", 4.243, 1.222, 10.592], ["Cu", 3.534, 3.671, 10.594], ["Cu", 2.827, 6.124, 10.592], ["Cu", 6.721, 0.608, 10.593], ["Ru", 2.744, 6.26, 16.872], ["Ru", 5.33, 5.402, 16.881], ["Ru", -1.504, 4.82, 16.875], ["Ru", -0.826, 2.479, 16.88], ["Ru", 1.601, 1.833, 16.88], ["Ru", 0.271, 6.596, 16.874], ["Ru", 1.216, 4.29, 16.877], ["Ru", 3.643, 3.644, 16.877], ["Ru", 4.322, 1.304, 16.881], ["Ru", 6.687, 0.721, 16.876], ["Ru", -4.527, 7.831, 16.884], ["Ru", -2.054, 7.495, 16.882], ["Cu", -0.356, 3.882, 19.039], ["Cu", -1.085, 6.325, 19.064], ["Cu", 2.827, 0.848, 19.072], ["Cu", 2.13, 3.258, 19.067], ["Cu", 1.408, 5.718, 19.082], ["Cu", 5.298, 0.195, 19.038], ["Cu", 4.618, 2.663, 19.062], ["Cu", 3.879, 5.111, 19.04], ["Cu", 3.177, 7.574, 19.065], ["Cu", 7.048, 2.06, 19.061], ["Cu", 6.356, 4.468, 19.062], ["Cu", -3.522, 6.927, 19.071], ["Cu", 0.317, 1.417, 19.071], ["Cu", 0.7, 2.857, 21.108], ["Cu", -0.012, 5.304, 21.113], ["Cu", -0.719, 7.757, 21.108], ["Cu", 3.178, 2.247, 21.122], ["Cu", 2.471, 4.696, 21.114], ["Cu", 1.756, 7.15, 21.113], ["Cu", 5.649, 1.627, 21.107], ["Cu", 4.943, 4.086, 21.108], ["Cu", 4.234, 6.536, 21.108], ["Cu", 8.124, 1.02, 21.12], ["Cu", -1.776, 3.468, 21.107], ["Cu", -2.487, 5.916, 21.12], ["Cu", 1.405, 0.405, 21.112], ["Cu", 1.758, 1.835, 23.165], ["Cu", 1.051, 4.287, 23.164], ["Cu", 0.342, 6.737, 23.164], ["Cu", 4.236, 1.221, 23.163], ["Cu", 3.528, 3.674, 23.165], ["Cu", 2.819, 6.126, 23.164], ["Cu", 6.711, 0.61, 23.165], ["Cu", 6.004, 3.061, 23.161], ["Cu", 5.295, 5.513, 23.163], ["Cu", 9.188, -0.004, 23.164], ["Cu", -0.719, 2.45, 23.163], ["Cu", -1.427, 4.898, 23.165], ["Cu", -2.134, 7.351, 23.164]]}, "run_times": ["r²SCAN relaxation of a bulk crystal, in our DFT code, 2 runs (1 to 2 atoms): 5 to 7 s each on 8 vCPUs (AMD EPYC).", "r²SCAN relaxation of the bulk crystals on their common plane lattice, in our DFT code (1 atoms): 26 s on 8 vCPUs (AMD EPYC).", "search for the stack's forms with the learned potentials PET-MAD-XS and PET-MAD, 4 runs (141 to 142 atoms): 712 to 927 s each on 16 vCPUs (AMD EPYC, Intel Xeon).", "r²SCAN relaxation of the stack, in our DFT code, 8 runs (141 to 142 atoms): 18 to 23 s each on one H200.", "r²SCAN single point of a strained bulk crystal, in our DFT code (1 atoms): 22 s on 8 vCPUs (AMD EPYC).", "r²SCAN single point, in our DFT code (142 atoms): 272 s on one H100.", "r²SCAN single point, in our DFT code, 4 runs (65 to 142 atoms): 27 to 266 s each on one H200.", "r²SCAN relaxation of one of the parted halves, in our DFT code (77 atoms): 12 s on one H100.", "r²SCAN relaxation of one of the parted halves, in our DFT code, 2 runs (65 to 77 atoms): 8 to 20 s each on one H200.", "PBEsol relaxation of a bulk crystal, in our DFT code (1 atoms): 5 s on 8 vCPUs (AMD EPYC).", "PBEsol single point, in our DFT code, 3 runs (65 to 142 atoms): 15 to 27 s each on one H200.", "RPBE relaxation of a bulk crystal, in our DFT code (1 atoms): 5 s on 8 vCPUs (AMD EPYC).", "RPBE single point, in our DFT code, 2 runs (65 to 77 atoms): 23 to 42 s each on one H200.", "RPBE single point, in our DFT code (142 atoms): 30 s on one H100.", "r²SCAN transmission in our DFT code, 2 runs (272 atoms): 309 to 314 s each on one H200.", "PBEsol transmission in our DFT code (272 atoms): 206 s on one H200.", "LDA transmission in our DFT code (272 atoms): 260 s on one H200.", "r²SCAN transmission in our DFT code (272 atoms): 133 s on one H100."]}